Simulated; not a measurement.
{"material": "amorphous Al₆₈Ba₃₂ oxide", "nominal_atomic_percent": {"Al": 29.06, "Ba": 13.68, "O": 57.26}, "how_its_cells_were_made": "The learned potential PET-MAD-S 1.6 cooled 6 melts of about 102 atoms (starting temperature 3700 to 4300 K) at 82 to 95 K/ps, with its pressure corrected to DFT's, to 45% of their starting temperature, and then to 300 K in a few ps. VASP, in r²SCAN+rVV10 without spin, then relaxed each glass's atoms and volume at 0 K. Springs kept the hot anions from pairing. So fast a quench leaves more disorder than a real glass has, and the composition may really crystallise or unmix.", "cell": "Number 1 of 6. One cell's values scatter about the glass's.", "atoms_in_the_cell": {"Al": 30, "Ba": 14, "O": 59}, "structure": {"method": "A learned potential's quench, last relaxed in r²SCAN+rVV10 by our DFT code.", "cubic_cell_side_angstrom": 11.478, "positions_angstrom": {"Al": [[2.96, 8.74, 10.35], [4.14, 4.74, 2.14], [1.68, 1.5, 7.7], [6.68, 2.41, 10.28], [7.8, 5.59, 5.82], [1.78, 5.37, 4.31], [0.15, 7.88, 0.67], [2.66, 3.84, 6.61], [0.34, 3.92, 8.88], [2.58, 7.66, 6.87], [9.61, 9.95, 7.12], [5.33, 1.89, 1.63], [5.01, 6.22, 6.78], [2.4, 6.54, 1.26], [7.43, 5.38, 2.67], [9.19, 3.7, 7.59], [11.06, 1.26, 2.09], [0.2, 5.64, 6.44], [7.07, 5.16, 8.7], [9.5, 6.93, 7.85], [4.04, 11.27, 3.52], [8.21, 2.66, 1.41], [8.29, 8.46, 1.31], [7.63, 1.1, 7.28], [2.56, 9.51, 1.57], [9.55, 8.72, 10.22], [0.96, 7.04, 9.43], [1.22, 10.06, 8.04], [1.95, 1.99, 4.56], [10.8, 10.42, 1.02]], "Ba": [[5.91, 6.63, 11.45], [7.68, 11.15, 3.94], [6.56, 8.68, 8.16], [3.52, 4.77, 9.51], [5.89, 10.58, 0.02], [10.19, 3.08, 4.62], [10.01, 7.39, 3.96], [2.46, 1.03, 11.07], [4.46, 0.0, 6.74], [5.0, 7.95, 3.82], [10.01, 0.97, 9.66], [5.52, 3.27, 4.85], [9.9, 5.12, 11.3], [0.54, 10.6, 4.73]], "O": [[7.95, 4.39, 1.35], [2.66, 10.29, 3.11], [2.35, 3.72, 4.86], [4.69, 8.58, 10.0], [7.15, 9.58, 1.95], [4.31, 7.79, 6.49], [6.13, 6.01, 5.49], [8.2, 4.94, 4.22], [3.61, 5.35, 0.57], [5.67, 5.48, 2.58], [0.76, 1.75, 3.3], [0.83, 9.43, 1.18], [2.23, 11.47, 8.38], [8.14, 2.11, 11.23], [3.38, 7.96, 1.76], [0.12, 0.63, 0.55], [8.52, 6.08, 9.08], [6.85, 1.41, 8.85], [1.88, 9.25, 6.62], [11.28, 6.82, 7.78], [0.97, 2.3, 9.12], [8.13, 10.87, 7.4], [9.77, 9.55, 5.42], [3.18, 2.4, 7.43], [9.11, 2.06, 7.03], [7.55, 4.36, 7.19], [1.05, 1.49, 6.03], [4.04, 4.81, 6.78], [1.09, 4.31, 7.3], [8.51, 7.07, 6.39], [5.76, 6.25, 8.38], [6.46, 4.14, 9.95], [4.27, 3.06, 2.36], [1.46, 8.98, 9.37], [11.09, 10.69, 7.71], [1.82, 6.47, 5.73], [10.32, 11.19, 2.58], [2.83, 5.63, 2.97], [8.0, 8.28, 11.02], [7.97, 6.97, 2.21], [4.7, 0.31, 1.98], [5.32, 1.88, 11.32], [3.45, 1.11, 4.55], [5.2, 10.4, 4.5], [10.88, 7.55, 10.53], [10.09, 3.67, 9.09], [1.99, 7.38, 11.11], [6.93, 1.95, 2.41], [0.62, 6.53, 1.65], [2.47, 6.84, 8.43], [9.96, 10.25, 10.93], [10.01, 4.88, 6.6], [9.84, 2.5, 2.07], [10.05, 8.58, 1.47], [6.56, 1.28, 5.92], [9.31, 8.66, 8.44], [0.81, 5.21, 9.92], [0.05, 5.29, 4.59], [3.14, 10.13, 0.02]]}}, "density": {"method": "The volume that VASP's r²SCAN+rVV10 gave after the learned potential's quench.", "known_error": "It was 4% from the measured density (root mean square) in 45 oxide glasses and dense films.", "g_per_cm3": 4.04}, "thermal_conductivity": {"method": "Calculated by the harmonic theory of Allen and Feldman, in r²SCAN+rVV10 without spin, by our plane-wave PAW DFT code. That relaxed the cell's atoms again at its volume, to 0.003 eV/Å, and found its force constants by perturbation theory, at 500 eV and Γ. They were interpolated to 4×4×4 wavevectors, with the long-ranged forces of the Born charges. A mode's diffusivity sums its couplings to the others by the heat flux, and we gave that sum's delta function a Gaussian's standard deviation of 1.2 meV, which is four spacings of the lower half of the modes. The modes have Bose–Einstein statistics, and the structure is frozen at every temperature. Anharmonicity, the long free paths of sound waves, any electrons' heat and a film's interfaces are left out.", "known_error": "It usually reads low, and it failed its check on films. For about 55 bulk oxide glasses at room temperature, it gave a median 0.8 of the measured value, and 0.65 to 1.1 for eight in ten. About a quarter of those were measured as diffusivities, which we multiplied by our own heat capacities. For 19 oxide and nitride films the median was 0.8 too, but that range was 0.5 to 1.6, and it predicted the changes between one laboratory's films no better than assuming none. In–Zn and In–Ga–Zn oxides read 0.45 to 0.75, and no oxide of Hf or Zr could be checked. Other temperatures are nearly unchecked, and the cold values can be much lower still, as Si₃N₄'s was at 100 K.", "cautions": ["Some of these results are doubtful; see the notes after them."], "at_300_k_w_per_m_k": 0.745, "along_x_y_and_z_at_300_k_w_per_m_k": [0.746, 0.8, 0.688], "by_temperature_w_per_m_k": {"100 K": 0.36, "150 K": 0.507, "200 K": 0.613, "250 K": 0.69, "300 K": 0.745, "400 K": 0.815, "500 K": 0.856, "600 K": 0.88}, "notes_on_the_results": {"cautions": ["In this cell, some interpolated modes away from Γ are imaginary, and are left out."]}}, "dielectric_response": {"method": "Perturbation theory in r²SCAN+rVV10 by our DFT code, on a shifted 2×2×2 mesh, with the ions' part from the harmonic modes at Γ. One soft mode can dominate that part in a cell.", "known_error": "These weren't themselves checked against measurements. In 356 oxide cells both constants were a median 2% above those of a method in VASP, whose static constant erred by about 25% against measured oxides. That one was 1.6 to 1.8 times too high for five of nine films with much La or Zr, and only 0.4 to 0.6 of the four highest measured constants, those of Nb₂O₅, SrTa₂O₆, LaLuO₃ and a bismuth borate.", "electronic_dielectric_constant": 2.93, "static_dielectric_constant": 13.0, "mean_born_charges_e": {"Al": 2.56, "Ba": 2.62, "O": -1.92}}, "run_times": ["r²SCAN+rVV10 relaxation, perturbation theory with a field and Allen–Feldman sums in our DFT code (103 atoms): 473 s on 16 vCPUs (AMD EPYC)."]}